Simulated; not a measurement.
{"material": "amorphous Hf₀.₈Si₀.₂O₂ on monolayer WSe₂", "family": "amorphous insulators on monolayer channels", "design": {"channel": "WSe2", "host": "Hf", "guest": "Si", "share": 0.2, "nitrogen": 0}, "what": "one periodic stack of amorphous Hf₀.₈Si₀.₂O₂ and monolayer WSe₂, with two interfaces", "formula": "Hf32W12H8O84Se24Si8", "method": "A stack is periodic, with one perfect trigonal prismatic sheet of 12 formula units between the two faces of a film of the insulator. The film was melted and quenched alone by the learned potential PET-MAD, with every mass set to 25 u, and four hydrogens on each face, which extra anions balance (two H₂O in an oxide). Restraints kept it within 21 Å, the anions apart, and each hydrogen on an anion near its face. That potential, with D3's dispersion, laid the sheet on the film and set the stack's height. Then r²SCAN+rVV10 relaxed its atoms for up to about eight steps at Γ, and r²SCAN at one other k-point lined up the sheet and the film's middle by the potentials at their atoms. The insulator's edges are medians over 6 cells of the glass alone, which PET-MAD quenched and r²SCAN relaxed. They are from PBE0 with 1/ε∞ of exact exchange, in one snapshot of PET-MAD's zero-point and 300 K vibrations. The sheet is cut from the 2H crystal, as r²SCAN+rVV10 relaxes that. Its edges are the free sheet's in HSE06, each moved as spin–orbit coupling moves r²SCAN's. The code is our DFT code, but for the crystal, the spin–orbit shifts and the glass's ε∞, which are VASP's.", "check_against_measurements": {"summary": "This method failed its check, against 20 barriers for holes by photoemission on MoS₂ and WS₂ of one or more layers. A change of insulator was 1.31 eV off (root mean square), where 0.5 was allowed and predicting no change gives 1.28. The values were 1.0 eV off, and the worst, one each of TiO₂ and ZnO, 2.5 eV. Three changes of channel on silica were 0.95 eV off, against 0.57. Six conduction edges by internal photoemission were from 0.4 eV too low to 1.4 eV too high. These figures are from before hydrogen was tethered to the anions in the melt. The channel's gap, which the barrier for electrons subtracts, is unchecked, as are the density, the permittivity and the bonds.", "properties": {}}, "caveats": ["The barriers rest on the dipoles of the film's faces, which the potential and the assumed amount of hydrogen set, and the standard errors leave that out. The potential feels no long-range field, and nothing keeps a film unpolarised. So a stack's barriers are for the film's middle, between faces whose own can differ by 2 eV. An insulator that is grown on a sheet may meet it quite differently, and its screening of the sheet's gap isn't included.", "A stack has a gap if r²SCAN gives it over 0.3 eV at its one k-point. The others are averaged in, and the mean is unsound if they are the majority.", "By our own rule, a cell is partly crystallised if its cations' strongest Bragg peak is over half a perfect crystal's. Glassy ones have 0.15 to 0.4 of it, and some lie between.", "The hybrid's gaps of these glasses can miss those of real films by about 2 eV either way. Silica's is 9.9 eV against a measured 8.9 (Afanas'ev and Stesmans, 2000).", "The quick quench leaves defects in some films, such as molecules of water, or silicon with under four anions."], "this_stack": {"electron_barrier_ev": 0.939, "hole_barrier_ev": 3.897, "r2scan_gap_at_one_k_point_ev": 2.26}, "mean_of_all_stacks": {"electron_barrier_ev": 1.474, "hole_barrier_ev": 3.362, "percent_with_a_gap": 100.0}, "partly_crystallised": false, "strongest_bragg_peak_of_the_cations": 0.203, "closest_pair_across_without_hydrogen": {"atoms": "Se–O", "angstrom": 2.93}, "hydrogens_on_no_anion": 0, "oxygens_with_two_or_more_hydrogens": 0, "silicons_with_under_four_anions": 0, "quench_ps": 14.1, "structure_from_learned_potential": {"lattice_angstrom": [[11.424, 0.0, 0.0], [-5.712, 9.894, 0.0], [0.0, 0.0, 23.999]], "sites_fractional": [["W", 0.1628, 0.691, 0.0788], ["Se", 0.8295, 0.3574, 0.0083], ["Se", 0.8287, 0.3594, 0.1458], ["W", 0.3297, 0.0238, 0.0789], ["Se", 0.9979, 0.6919, 0.0085], ["Se", 0.9949, 0.6902, 0.1475], ["W", 0.1629, 0.1899, 0.078], ["Se", 0.8303, 0.8577, 0.0084], ["Se", 0.8289, 0.8569, 0.1474], ["W", 0.3304, 0.5242, 0.0781], ["Se", 0.9956, 0.1915, 0.0096], ["Se", 0.9958, 0.1903, 0.1469], ["W", 0.4964, 0.8566, 0.0784], ["Se", 0.1629, 0.5251, 0.0095], ["Se", 0.1631, 0.5236, 0.1476], ["W", 0.4968, 0.3574, 0.078], ["Se", 0.1636, 0.0231, 0.0094], ["Se", 0.1622, 0.0237, 0.1478], ["W", 0.6631, 0.6906, 0.0777], ["Se", 0.3297, 0.3564, 0.009], ["Se", 0.3296, 0.3569, 0.1472], ["W", 0.8285, 0.023, 0.078], ["Se", 0.4963, 0.6907, 0.0085], ["Se", 0.4971, 0.6903, 0.1476], ["W", 0.6625, 0.1907, 0.0779], ["Se", 0.3297, 0.8573, 0.0102], ["Se", 0.3301, 0.8573, 0.1482], ["W", 0.8295, 0.5256, 0.0771], ["Se", 0.4954, 0.1895, 0.0089], ["Se", 0.4971, 0.1913, 0.1477], ["W", 0.9957, 0.8568, 0.0782], ["Se", 0.6624, 0.5239, 0.0079], ["Se", 0.6633, 0.5243, 0.1471], ["W", 0.9958, 0.3583, 0.0781], ["Se", 0.6622, 0.0233, 0.0087], ["Se", 0.6627, 0.024, 0.147], ["Hf", 0.1118, 0.2554, 0.495], ["O", 0.3133, 0.6915, 0.5884], ["O", 0.4735, 0.5596, 0.7272], ["O", 0.5764, 0.0807, 0.7089], ["Hf", 0.2754, 0.4414, 0.7094], ["O", 0.3354, 0.9942, 0.8961], ["Si", 0.9288, 0.4552, 0.8126], ["O", 0.1284, 0.6949, 0.655], ["O", 0.9327, 0.0724, 0.4753], ["Hf", 0.0442, 0.8296, 0.5236], ["O", 0.1177, 0.2554, 0.3346], ["Si", 0.5972, 0.0867, 0.6408], ["O", 0.2918, 0.4499, 0.3976], ["O", 0.2529, 0.6407, 0.4118], ["O", 0.5372, 0.1271, 0.8115], ["Si", 0.8455, 0.9712, 0.5252], ["O", 0.2481, 0.101, 0.7732], ["O", 0.7343, 0.0876, 0.6277], ["O", 0.7077, 0.3037, 0.3824], ["O", 0.4481, 0.2536, 0.516], ["Hf", 0.8564, 0.5068, 0.361], ["Hf", 0.4204, 0.0825, 0.3546], ["O", 0.0707, 0.5879, 0.7883], ["O", 0.6172, 0.9173, 0.8059], ["O", 0.9777, 0.962, 0.6761], ["O", 0.2885, 0.8754, 0.3612], ["O", 0.2762, 0.9435, 0.5294], ["O", 0.6263, 0.4791, 0.5179], ["O", 0.5652, 0.0888, 0.3109], ["Hf", 0.7596, 0.1971, 0.3255], ["Hf", 0.6218, 0.3377, 0.4595], ["Hf", 0.401, 0.0728, 0.751], ["O", 0.2998, 0.8773, 0.7995], ["O", 0.8032, 0.7088, 0.6251], ["O", 0.1221, 0.4691, 0.6723], ["O", 0.8035, 0.6645, 0.7325], ["O", 0.1298, 0.7059, 0.512], ["O", 0.5324, 0.6356, 0.5321], ["O", 0.809, 0.0675, 0.3543], ["O", 0.8523, 0.5283, 0.8387], ["O", 0.9502, 0.4065, 0.3276], ["O", 0.4777, 0.4575, 0.3227], ["O", 0.6924, 0.8094, 0.7303], ["Hf", 0.6562, 0.6347, 0.6796], ["O", 0.0116, 0.4043, 0.8548], ["Si", 0.1594, 0.1659, 0.7566], ["O", 0.3464, 0.2276, 0.6146], ["O", 0.485, 0.9525, 0.6041], ["Si", 0.4888, 0.277, 0.6497], ["O", 0.8319, 0.7688, 0.4072], ["Hf", 0.1949, 0.4795, 0.5836], ["O", 0.1915, 0.1847, 0.4323], ["O", 0.4188, 0.779, 0.4871], ["O", 0.9119, 0.0243, 0.5868], ["Hf", 0.6626, 0.6337, 0.3499], ["O", 0.8629, 0.8386, 0.5165], ["O", 0.897, 0.5328, 0.6781], ["O", 0.8123, 0.069, 0.7296], ["O", 0.2309, 0.7215, 0.8873], ["Hf", 0.7185, 0.6587, 0.4814], ["Hf", 0.2776, 0.8117, 0.451], ["O", 0.0263, 0.9666, 0.3557], ["O", 0.8163, 0.2123, 0.2472], ["O", 0.4037, 0.0196, 0.4384], ["O", 0.2995, 0.937, 0.6841], ["O", 0.1443, 0.0803, 0.5316], ["Hf", 0.4974, 0.7391, 0.7645], ["Hf", 0.9228, 0.7156, 0.8087], ["O", 0.6218, 0.7863, 0.6325], ["Hf", 0.7929, 0.9613, 0.6612], ["O", 0.0057, 0.4773, 0.5887], ["Hf", 0.1163, 0.1005, 0.6168], ["O", 0.1193, 0.4487, 0.5046], ["Hf", 0.2787, 0.8559, 0.6055], ["O", 0.431, 0.6616, 0.8474], ["O", 0.4079, 0.7946, 0.7122], ["O", 0.8884, 0.6394, 0.5083], ["O", 0.1739, 0.2231, 0.6922], ["O", 0.7134, 0.5185, 0.4189], ["O", 0.4677, 0.2526, 0.7145], ["O", 0.8356, 0.3282, 0.7741], ["O", 0.0137, 0.281, 0.4272], ["O", 0.1054, 0.8859, 0.4421], ["O", 0.0855, 0.1263, 0.9004], ["Hf", 0.0422, 0.2309, 0.8493], ["O", 0.4371, 0.2436, 0.4085], ["Hf", 0.3044, 0.2903, 0.3596], ["O", 0.7722, 0.3434, 0.5001], ["Hf", 0.6998, 0.1317, 0.7806], ["Hf", 0.9569, 0.5009, 0.5057], ["Si", 0.9926, 0.8306, 0.3882], ["O", 0.3252, 0.1565, 0.3128], ["O", 0.0165, 0.0807, 0.7895], ["O", 0.6717, 0.7796, 0.3073], ["Hf", 0.8081, 0.9455, 0.7964], ["O", 0.2099, 0.4083, 0.8915], ["Hf", 0.2195, 0.7457, 0.7356], ["O", 0.5727, 0.2102, 0.622], ["Hf", 0.3873, 0.5932, 0.4568], ["Hf", 0.1044, 0.4469, 0.3837], ["O", 0.9872, 0.5104, 0.4243], ["Hf", 0.9834, 0.1057, 0.3832], ["Hf", 0.9625, 0.7534, 0.6721], ["O", 0.2764, 0.5856, 0.7661], ["O", 0.3146, 0.4193, 0.5112], ["O", 0.8403, 0.1208, 0.8406], ["O", 0.0958, 0.88, 0.6058], ["Hf", 0.5235, 0.7988, 0.5655], ["O", 0.1113, 0.268, 0.5815], ["Si", 0.0193, 0.5265, 0.6525], ["O", 0.7511, 0.5518, 0.3081], ["O", 0.5651, 0.6399, 0.4239], ["O", 0.0629, 0.7953, 0.7455], ["O", 0.8235, 0.8032, 0.8349], ["Hf", 0.4558, 0.4172, 0.5621], ["O", 0.1978, 0.3169, 0.7847], ["O", 0.0024, 0.7103, 0.3587], ["O", 0.6895, 0.9262, 0.5232], ["Si", 0.2321, 0.8568, 0.8632], ["O", 0.343, 0.471, 0.6278], ["O", 0.0799, 0.8274, 0.861], ["O", 0.5676, 0.4424, 0.6369], ["Hf", 0.3002, 0.1049, 0.4769], ["Hf", 0.2142, 0.5664, 0.8471], ["H", 0.5126, 0.4227, 0.2943], ["H", 0.7055, 0.8748, 0.3129], ["H", 0.2287, 0.8128, 0.3337], ["H", 0.9106, 0.2749, 0.2409], ["H", 0.2892, 0.4029, 0.9004], ["H", 0.4185, 0.0512, 0.8754], ["H", 0.4823, 0.7203, 0.8776], ["H", 0.0828, 0.0432, 0.8903]]}, "structure_after_r2scan": {"lattice_angstrom": [[11.424, 0.0, 0.0], [-5.712, 9.894, 0.0], [0.0, 0.0, 23.999]], "sites_fractional": [["W", 0.1511, 0.7047, 0.082], ["Se", 0.818, 0.3717, 0.0114], ["Se", 0.8176, 0.3743, 0.1498], ["W", 0.3187, 0.0383, 0.0824], ["Se", 0.9862, 0.706, 0.0115], ["Se", 0.984, 0.7048, 0.1513], ["W", 0.1514, 0.2038, 0.0812], ["Se", 0.819, 0.8719, 0.0115], ["Se", 0.8178, 0.8716, 0.1509], ["W", 0.3182, 0.5381, 0.0814], ["Se", 0.9845, 0.2057, 0.0119], ["Se", 0.9852, 0.2042, 0.1503], ["W", 0.4847, 0.871, 0.0814], ["Se", 0.1512, 0.5388, 0.0121], ["Se", 0.1515, 0.5377, 0.1513], ["W", 0.4862, 0.3716, 0.0816], ["Se", 0.1531, 0.0372, 0.0124], ["Se", 0.1512, 0.0381, 0.1516], ["W", 0.6516, 0.7049, 0.081], ["Se", 0.3193, 0.3708, 0.0125], ["Se", 0.3183, 0.371, 0.1509], ["W", 0.8174, 0.038, 0.0811], ["Se", 0.4844, 0.7046, 0.0114], ["Se", 0.4851, 0.7045, 0.1509], ["W", 0.6515, 0.2045, 0.0814], ["Se", 0.3174, 0.8713, 0.013], ["Se", 0.3187, 0.871, 0.1517], ["W", 0.8184, 0.5398, 0.0806], ["Se", 0.4845, 0.204, 0.0121], ["Se", 0.4863, 0.2054, 0.1517], ["W", 0.9852, 0.8717, 0.0816], ["Se", 0.6512, 0.5382, 0.0113], ["Se", 0.6523, 0.5393, 0.1509], ["W", 0.9846, 0.3719, 0.0814], ["Se", 0.6508, 0.0379, 0.0114], ["Se", 0.6505, 0.037, 0.1508], ["Hf", 0.1187, 0.2507, 0.4943], ["O", 0.3149, 0.6884, 0.5878], ["O", 0.4757, 0.5572, 0.7274], ["O", 0.5824, 0.0764, 0.7062], ["Hf", 0.2776, 0.4419, 0.7093], ["O", 0.3405, 0.9993, 0.8948], ["Si", 0.9327, 0.4531, 0.8114], ["O", 0.1327, 0.6922, 0.6558], ["O", 0.9371, 0.0655, 0.4746], ["Hf", 0.0464, 0.8201, 0.5215], ["O", 0.1169, 0.2556, 0.3356], ["Si", 0.6038, 0.0813, 0.6383], ["O", 0.2974, 0.4403, 0.3974], ["O", 0.2586, 0.6303, 0.4097], ["O", 0.5477, 0.1266, 0.8089], ["Si", 0.8505, 0.9641, 0.5245], ["O", 0.26, 0.1062, 0.7715], ["O", 0.736, 0.0724, 0.6251], ["O", 0.7172, 0.3044, 0.3816], ["O", 0.4531, 0.247, 0.513], ["Hf", 0.8653, 0.5037, 0.3584], ["Hf", 0.4024, 0.0595, 0.3515], ["O", 0.072, 0.5899, 0.7874], ["O", 0.6248, 0.9177, 0.8041], ["O", 0.9931, 0.9664, 0.677], ["O", 0.2735, 0.8535, 0.3594], ["O", 0.2756, 0.9351, 0.5278], ["O", 0.629, 0.4729, 0.5147], ["O", 0.5583, 0.0784, 0.3137], ["Hf", 0.7535, 0.1902, 0.325], ["Hf", 0.6257, 0.332, 0.4559], ["Hf", 0.4103, 0.0733, 0.7496], ["O", 0.3055, 0.8794, 0.7986], ["O", 0.8065, 0.7369, 0.6316], ["O", 0.1201, 0.4647, 0.6717], ["O", 0.8069, 0.6547, 0.7343], ["O", 0.1322, 0.698, 0.5083], ["O", 0.5331, 0.6282, 0.5317], ["O", 0.8088, 0.0652, 0.3537], ["O", 0.8544, 0.5228, 0.8391], ["O", 0.9547, 0.401, 0.3256], ["O", 0.4787, 0.4453, 0.3211], ["O", 0.6978, 0.8023, 0.731], ["Hf", 0.659, 0.626, 0.6836], ["O", 0.0174, 0.404, 0.8526], ["Si", 0.1668, 0.1666, 0.7557], ["O", 0.3584, 0.2271, 0.6135], ["O", 0.4872, 0.9507, 0.6014], ["Si", 0.5023, 0.2773, 0.648], ["O", 0.8318, 0.7647, 0.4062], ["Hf", 0.1966, 0.4761, 0.5842], ["O", 0.1948, 0.1777, 0.4309], ["O", 0.4214, 0.7707, 0.4858], ["O", 0.9193, 0.0181, 0.5857], ["Hf", 0.6628, 0.6216, 0.3479], ["O", 0.8666, 0.8306, 0.5159], ["O", 0.8954, 0.5355, 0.6721], ["O", 0.8176, 0.0595, 0.7263], ["O", 0.24, 0.7246, 0.8863], ["Hf", 0.7208, 0.6531, 0.4791], ["Hf", 0.2801, 0.7993, 0.4491], ["O", 0.0243, 0.9646, 0.3544], ["O", 0.8059, 0.2136, 0.2468], ["O", 0.4005, 0.0066, 0.4358], ["O", 0.3031, 0.9357, 0.6829], ["O", 0.1548, 0.0839, 0.5316], ["Hf", 0.5036, 0.7398, 0.7642], ["Hf", 0.9288, 0.7117, 0.8098], ["O", 0.6106, 0.7771, 0.6343], ["Hf", 0.7952, 0.9454, 0.6589], ["O", 0.0111, 0.4793, 0.5868], ["Hf", 0.1237, 0.1025, 0.616], ["O", 0.1287, 0.447, 0.5046], ["Hf", 0.2816, 0.8521, 0.6047], ["O", 0.4363, 0.6612, 0.8465], ["O", 0.4129, 0.795, 0.7123], ["O", 0.8907, 0.6304, 0.5068], ["O", 0.1833, 0.2255, 0.6913], ["O", 0.7183, 0.5151, 0.4165], ["O", 0.4831, 0.2544, 0.7129], ["O", 0.8432, 0.3287, 0.7708], ["O", 0.0184, 0.2779, 0.4286], ["O", 0.1029, 0.8846, 0.4412], ["O", 0.0818, 0.1249, 0.9021], ["Hf", 0.0487, 0.2316, 0.8494], ["O", 0.4376, 0.2297, 0.4047], ["Hf", 0.3039, 0.2797, 0.3577], ["O", 0.7754, 0.3375, 0.4968], ["Hf", 0.7087, 0.1302, 0.7775], ["Hf", 0.9605, 0.4936, 0.5028], ["Si", 0.9916, 0.8296, 0.3873], ["O", 0.3103, 0.1389, 0.3113], ["O", 0.025, 0.0815, 0.7892], ["O", 0.6741, 0.7687, 0.3059], ["Hf", 0.8161, 0.9454, 0.7955], ["O", 0.2139, 0.409, 0.8915], ["Hf", 0.224, 0.7459, 0.7358], ["O", 0.5865, 0.2104, 0.6201], ["Hf", 0.3901, 0.5839, 0.4561], ["Hf", 0.1101, 0.4368, 0.3803], ["O", 0.9952, 0.5068, 0.4218], ["Hf", 0.9809, 0.102, 0.3832], ["Hf", 0.9692, 0.7586, 0.673], ["O", 0.2788, 0.5869, 0.766], ["O", 0.3202, 0.4081, 0.5089], ["O", 0.8474, 0.1223, 0.8373], ["O", 0.0949, 0.8683, 0.6037], ["Hf", 0.5256, 0.793, 0.5655], ["O", 0.1138, 0.265, 0.5812], ["Si", 0.02, 0.5257, 0.6509], ["O", 0.7564, 0.5455, 0.3065], ["O", 0.5669, 0.6301, 0.4225], ["O", 0.0671, 0.7966, 0.7453], ["O", 0.8311, 0.8023, 0.8334], ["Hf", 0.4614, 0.4115, 0.56], ["O", 0.204, 0.3175, 0.7839], ["O", 0.0048, 0.7104, 0.358], ["O", 0.6938, 0.9169, 0.523], ["Si", 0.2399, 0.8598, 0.8629], ["O", 0.3445, 0.4673, 0.6279], ["O", 0.0864, 0.8261, 0.8606], ["O", 0.5789, 0.4428, 0.6343], ["Hf", 0.3029, 0.0973, 0.4753], ["Hf", 0.2204, 0.5673, 0.8478], ["H", 0.5107, 0.4124, 0.2907], ["H", 0.708, 0.8646, 0.3079], ["H", 0.1867, 0.7939, 0.3418], ["H", 0.8961, 0.2864, 0.2393], ["H", 0.2876, 0.4033, 0.9084], ["H", 0.4271, 0.0554, 0.8764], ["H", 0.4895, 0.7128, 0.878], ["H", 0.0863, 0.0435, 0.8964]]}, "definitions": "The barrier for holes is the channel's valence edge less the insulator's, and that for electrons is the insulator's conduction edge less the channel's. By our own rule, the glass's valence edge passes over one filled level for every 20 anions, which in oxides usually puts it 0.2 to 0.7 eV under the highest, and with nitrogen can put it further. Its conduction edge passes over up to as many empty levels that are spread over fewer than ten atoms.", "run_times": ["r²SCAN and HSE06 on the channel in our DFT code, 2 runs (3 to 12 atoms): 24 to 45 s each on 16 vCPUs (AMD EPYC, Intel Xeon).", "melt, quench and vibrations of the glass with PET-MAD, 6 runs (105 atoms): 2,193 to 2,435 s each on 4 vCPUs (AMD EPYC).", "r²SCAN relaxation of the glass in our DFT code, 6 runs (105 atoms): 224 to 977 s each on 16 vCPUs (AMD EPYC, Intel Xeon).", "levels of the glass in our DFT code, once with HSE06 and twice with dielectric-dependent PBE0, 6 runs (105 atoms): 405 to 776 s each on 16 vCPUs (AMD EPYC, Intel Xeon).", "melt and quench of the film with PET-MAD, 16 runs (132 atoms): 1,550 to 3,351 s each on 4 vCPUs (AMD EPYC).", "relaxation of the sheet on the film with PET-MAD and D3, 16 runs (168 atoms): 387 to 884 s each on 4 vCPUs (AMD EPYC).", "r²SCAN+rVV10 relaxation of the stack in our DFT code, 15 runs (168 atoms): 100 to 203 s each on 16 vCPUs (AMD EPYC, Intel Xeon).", "r²SCAN+rVV10 relaxation of the stack in our DFT code, with no result as it stopped with an error, 2 runs: 233 to 265 s each on 16 vCPUs (AMD EPYC, Intel Xeon)."]}